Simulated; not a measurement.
{"formula": "V6CoNi", "space_group": "Pm-3", "property": "relaxed structure and formation energy", "method": {"name": "r²SCAN", "program": "dft", "known_error": "On alloys and other crystals with few anions or none in our tests, it missed measured formation enthalpies by 0.05 eV per atom and volumes by 1.5% on average. Its competing phases and elements may have used one too. Put on one zero, their energies agreed within 0.13 meV per atom in nine of ten, but about one magnetic run in fifty ended in another state."}, "notes": ["A learned potential took the relaxation's first steps, and DFT finished it. No distortion of lower symmetry was looked for, except any that an order of spins or orbitals brings, so the crystal may be unstable against one.", "The hull is built from a list of measured and predicted phases of these elements, in the same method. Most of those were relaxed by a learned potential and then loosely by DFT, which in a few left the potential's cell as it was.", "In our tests the cohesive energies of 22 transition metals missed by 0.4 eV per atom on average, and a compound carries its elements' errors in proportion.", "The states at the Fermi level are averaged over about 0.1 eV.", "The formation energy is relative to bcc V, ferromagnetic fcc Co (lower in r²SCAN than its usual form) and ferromagnetic fcc Ni.", "Our list of phases has no other structure of this formula, so none was compared.", "The relaxed crystal is itself among the listed phases, one from the Materials Project.", "r²SCAN puts the magnetic metals Cr, Fe and Co too low in energy beside many of their compounds, so one that has been made can seem unstable, most of all where that element is among its competing phases. In our tests, the formation energies of CoSb, Co₂P, Zr₂Co, HfCo₂, FeGe, FeSi and Cr₃Si lay about 0.1 to 0.2 eV per atom above measured ones, but those of Pt's alloys with Cr or Fe (CrPt₃, FePt, FePt₃ and Fe₃Pt) lay about as far below."], "structure": {"cell": {"a": 4.625}, "sites": [["V", "6f", 0.249, 0, 0.5], ["Co", "1a", 0, 0, 0], ["Ni", "1b", 0.5, 0.5, 0.5]], "relaxed_in": "r²SCAN", "before_relaxation": {"source": "a calculated one from the Materials Project", "space_group": "Pm-3", "cell": {"a": 4.629}, "sites": [["V", "6f", 0.2493, 0, 0.5], ["Co", "1a", 0, 0, 0], ["Ni", "1b", 0.5, 0.5, 0.5]]}}, "values": {"formation_energy_eV_per_atom": -0.162, "energy_above_hull_meV_per_atom": 3, "cohesive_energy_eV_per_atom": 4.84, "band_gap_eV": 0.0, "states_at_fermi_level_per_eV_per_atom": 0.98, "unenhanced_sommerfeld_coefficient_mJ_per_K2_per_mol_of_atoms": 2.3, "density_g_per_cm3": 7.11, "volume_Å3_per_atom": 12.36, "magnetic_order": "none", "dimensions_of_bonding": 3, "is_polar": false, "nearest_neighbours_Å": {"V–V": 2.3, "V–Co": 2.58, "V–Ni": 2.59}, "neighbours": {"V": "10 V (1 at 2.30, 1 at 2.32 and 8 at 2.83 Å), 2 Co at 2.58 Å and 2 Ni at 2.59 Å", "Co": "12 V at 2.58 Å [icosahedron]", "Ni": "12 V at 2.59 Å [icosahedron]"}, "lowest_mixture_of_other_formulas": [{"formula": "V3Co", "space_group": "Pm-3n", "share_of_atoms": 0.5, "formation_energy_eV_per_atom": -0.16, "structure_is_from": "the Materials Project"}, {"formula": "V3Ni", "space_group": "Pm-3n", "share_of_atoms": 0.5, "formation_energy_eV_per_atom": -0.17, "structure_is_from": "the Materials Project"}], "energy_above_that_mixture_meV_per_atom": 3}, "notes_on_the_results": {"notes": ["No lower state came from starting with parallel or opposed spins."]}, "run_times": {"relaxation_and_ground_state": ["The learned potential PET-OMat, first guess at the structure, which DFT may not use (8 atoms): 11 s on 4 vCPUs (AMD EPYC).", "r²SCAN single point, 14 runs: from 5 s (8 atoms, 432 k-points, light settings) to 49 s (16 atoms, 216 k-points, spin-polarised, light settings) on 4 vCPUs, summing to 5.8 min.", "r²SCAN relaxation (8 atoms, 432 k-points, 5 steps): 9 s on 4 vCPUs (Intel Xeon 6975P-C).", "r²SCAN single point with band energies (8 atoms, 432 k-points, bands at 121 k-points): 18 s on 4 vCPUs (Intel Xeon Platinum 8488C).", "Together these used 26 vCPU-minutes."]}}